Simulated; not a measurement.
{"material": "P4₂/mnm TaO₂(100) on Pm-3n W(110)", "family": "joints between two conductors", "design": {"substrate": "W Pm-3n", "film": "TaO2", "fit": 1}, "method": "One abrupt interface between two stoichiometric slabs in vacuum, at 0 K, with the film strained to the substrate. Indices are on the axes of each space group's standard setting. Each crystal was relaxed beforehand in r²SCAN+rVV10 in VASP. The learned potential PET-MAD ranked its faces and endings, and with D3 chose the arrangement, and but for magnetic metals and some other magnets set the film's thinning and inner displacements and each slab's far face, which DFT holds as they are. r²SCAN+rVV10 in our DFT code (PAW, 480 eV, dipole correction) relaxed up to 6 Å on each side of the interface, and the same atoms of each slab alone, for up to three pairs of endings. The values are those of the pair with the highest work of separation less the cost of its two cuts, which is the potential's less what the bare slabs gain in DFT. That pair's bare film is then compared, by its shape, with a table, made once beforehand, of the substrates that this library's calculations relaxed for the same cut of its face. Here the most like of them lies clearly above the lowest in a cell that tiles this one, of those with no more paired anions. So the film is also started from that lowest slab, strained to fit, and relaxed and run in the same way as the search's. It ends 0.08 J/m² lower, so the work of separation, the film's bare levels and the contact potential are that film's.", "check_against_measurements": {"summary": "The works were compared with published values for 30 pairs. The 6 pairs of solid elements, whose values rest on estimated surface energies, were 0.27 J/m² off (root mean square), but the 24 of a metal on a carbide, nitride or boride, mostly measured as liquid drops and then raised by 28% (the median by which the solid metals' calculated surface energies exceed their liquids' measured surface tensions), were 1.3 J/m² too high on average, and their differences hardly beat predicting none (1.15 against 1.26 J/m²). The work functions of 41 faces, nearly all of elements, were 0.31 eV off, and 0.11 eV too low on average. Works between other compounds, and the distance, are unchecked. About a fifth of the library was added after this comparison: most of its magnets, ordered alloys and semimetals, every crystal of over 24 atoms, and those with Pr, Nd or a noble gas.", "properties": {"work of separation": {"bar": "missed, with an error in a change of 1.18 J/m², against a bar of 0.45 and 1.44 for predicting no change", "least_change_taken_as_resolved": "1.45 J/m²"}, "contact potential": {"bar": "missed, with an error in a change of 0.41 eV, against a bar of 0.30 and 0.82 for predicting no change", "least_change_taken_as_resolved": "0.45 eV"}}}, "warnings": ["Nothing tests how far the two crystals would react in time, or whether this interface could be grown. Other faces, endings or oxygen contents can give very different values."], "caution": "Some of these results are doubtful; see the notes after them.", "substrate": {"formula": "W", "space_group": "Pm-3n", "lattice_lengths_A": [5.037, 5.037, 5.037], "face": "(110)", "cells_in_the_ending": 1, "outer_planes_before_relaxing": "W, W₂ at 0.9 Å, W₂ at 1.8 Å, W₂ at 2.7 Å (the cut goes through a plane of W₂, and leaves it partly filled, with W)", "bare_work_function_eV": 4.11}, "film": {"formula": "TaO2", "space_group": "P4_2/mnm", "lattice_lengths_A": [4.948, 4.948, 2.853], "face": "(100)", "cells_in_the_ending": 1, "outer_planes_before_relaxing": "O, Ta at 1.1 Å, O at 2.1 Å, O at 2.5 Å", "on_the_relaxed_bare_face": "each element's outermost atom lies at a depth of 0.0 Å for O and 1.4 Å for Ta", "note": "The lattice lengths are the unstrained crystal's, and the bare levels the strained film's.", "bare_work_function_eV": 4.46}, "fit": "5 cells of TaO₂(100) on 2 of W(110), with [010] along [001], in 71.8 Å² and 139 atoms; the film is strained by +1.8% and −0.1% in the plane and −1.2% along its normal", "values": {"work_of_separation_J_per_m2": 2.77, "shortest_distance_across_A": 2.0, "contact_potential_eV": 0.35}, "standard_errors": {}, "definitions": {"work_of_separation_J_per_m2": "The energy to part the interface into two relaxed slabs, with the film still strained.", "shortest_distance_across_A": "The shortest distance between an atom of the substrate and one of the film.", "contact_potential_eV": "The film's work function less the substrate's, on the bare faces that join."}, "search": ["the learned potential PET-MAD, with D3's dispersion, relaxed 32 placings of 2 pairs of endings, and has a work of separation of 2.46 J/m² for this one, against its own bare slabs", "W ends, before relaxing and in one cell of its face, in W, W₂ at 0.9 Å, W₂ at 1.8 Å, W₂ at 2.7 Å (the cut goes through a plane of W₂, and leaves it partly filled, with W)", "TaO₂ ends, before relaxing and in one cell of its face, in O, Ta at 1.1 Å, O at 2.1 Å, O at 2.5 Å"], "other_endings": ["with W ending in W₂, W₂ at 0.9 Å, W₂ at 1.8 Å, W₂ at 2.7 Å, the search's own cells rank 0.30 J/m² behind in the same DFT, and that pair was taken no further"], "bonding": "shortest distance across 2.00 Å (O–W, the film's atom first); contacts within 1.17 times their covalent radii and 0.7 Å of both atoms' shortest: O–W 15.3 per nm² at 2.00–2.44 Å, Ta–W 9.8 per nm² at 2.68–3.11 Å", "structure": {"cell_A": [[5.037, 0.0, 0.0], [0.0, 14.247, 0.0], [0.0, 0.0, 40.32]], "symbols": "W W W W W W W W W W W W W W W W W W W W W W W W W W W W W W W W W W W W W W W W W W W W W W W W W W W W W W W W W W W W W W W W O Ta O O Ta O O Ta O O Ta O O Ta O O Ta O O Ta O O Ta O O Ta O O Ta O O Ta O O Ta O O Ta O O Ta O O Ta O O Ta O O Ta O O Ta O O Ta O O Ta O O Ta O O Ta O O Ta O O Ta O O Ta O", "substrate_atoms": 64, "positions_from_the_learned_potential_A": [[0.01, 14.07, 7.05], [2.53, 6.5, 7.73], [0.01, 4.25, 7.92], [1.27, 1.75, 8.75], [3.78, 1.75, 8.75], [2.52, 4.45, 9.34], [0.0, 6.2, 9.46], [0.0, 3.55, 10.43], [2.52, 14.22, 10.4], [2.52, 2.7, 11.28], [5.03, 0.86, 11.3], [1.26, 5.33, 12.14], [3.78, 5.33, 12.15], [2.52, 0.89, 13.05], [0.0, 2.67, 13.05], [0.0, 0.0, 13.94], [2.52, 3.56, 13.94], [2.52, 6.23, 14.83], [0.0, 4.45, 14.83], [1.27, 1.8, 15.71], [3.79, 1.81, 15.7], [2.53, 4.46, 16.66], [0.01, 6.24, 16.66], [0.0, 3.62, 17.47], [2.52, 0.06, 17.42], [2.52, 2.59, 18.48], [0.0, 0.92, 18.32], [1.37, 5.36, 19.31], [3.87, 5.46, 19.51], [2.42, 0.46, 20.29], [0.05, 2.78, 19.96], [2.43, 3.34, 20.96], [0.01, 6.94, 7.05], [2.53, 13.63, 7.73], [0.01, 11.38, 7.92], [1.27, 8.88, 8.75], [3.78, 8.88, 8.75], [2.52, 11.57, 9.34], [0.0, 13.32, 9.46], [0.0, 10.67, 10.43], [2.52, 7.1, 10.4], [2.52, 9.83, 11.28], [5.03, 7.99, 11.3], [1.26, 12.46, 12.14], [3.78, 12.46, 12.15], [2.52, 8.01, 13.05], [0.0, 9.79, 13.05], [0.0, 7.12, 13.94], [2.52, 10.69, 13.94], [2.52, 13.36, 14.83], [0.0, 11.58, 14.83], [1.25, 8.88, 15.73], [3.77, 8.88, 15.75], [2.5, 11.54, 16.56], [5.04, 13.39, 16.53], [5.02, 10.66, 17.45], [2.56, 7.13, 17.55], [2.46, 9.78, 18.48], [0.06, 7.99, 18.5], [1.2, 12.57, 19.08], [3.75, 12.48, 18.95], [2.66, 8.0, 20.26], [4.97, 10.08, 20.08], [2.29, 11.18, 20.94], [0.6, 11.38, 33.27], [0.25, 9.96, 32.0], [4.05, 11.38, 31.22], [1.67, 9.95, 30.72], [2.77, 11.38, 29.62], [3.91, 9.95, 28.63], [1.34, 11.38, 28.27], [0.27, 9.96, 27.19], [4.16, 11.38, 26.23], [1.68, 10.04, 25.7], [2.87, 11.59, 24.76], [3.85, 9.95, 24.02], [1.58, 11.41, 23.17], [0.36, 9.9, 22.6], [4.09, 11.22, 21.79], [0.6, 14.23, 33.27], [0.25, 12.81, 32.0], [4.05, 14.23, 31.22], [1.67, 12.8, 30.72], [2.77, 14.23, 29.62], [3.91, 12.8, 28.63], [1.34, 14.23, 28.27], [0.27, 12.81, 27.19], [4.17, 14.22, 26.25], [1.68, 12.81, 25.79], [2.83, 14.23, 24.7], [4.05, 12.82, 23.79], [1.48, 14.11, 23.28], [0.35, 12.88, 22.0], [3.94, 0.09, 21.55], [0.6, 2.84, 33.27], [0.25, 1.41, 32.0], [4.05, 2.84, 31.22], [1.67, 1.4, 30.72], [2.77, 2.83, 29.62], [3.91, 1.4, 28.63], [1.34, 2.83, 28.27], [0.27, 1.41, 27.19], [4.16, 2.85, 26.21], [1.67, 1.42, 25.77], [2.84, 2.67, 24.72], [4.1, 1.38, 23.89], [1.55, 2.89, 23.12], [0.41, 1.3, 22.23], [4.14, 2.81, 21.83], [0.6, 5.69, 33.27], [0.25, 4.26, 32.0], [4.05, 5.69, 31.22], [1.67, 4.25, 30.72], [2.77, 5.68, 29.62], [3.91, 4.25, 28.63], [1.34, 5.68, 28.27], [0.27, 4.26, 27.19], [4.18, 5.68, 26.18], [1.72, 4.23, 25.68], [2.76, 5.63, 24.66], [3.85, 4.26, 23.9], [1.39, 5.79, 23.16], [0.29, 4.45, 22.16], [4.0, 5.83, 21.6], [0.6, 8.53, 33.27], [0.25, 7.11, 32.0], [4.05, 8.53, 31.22], [1.67, 7.1, 30.72], [2.77, 8.53, 29.62], [3.91, 7.1, 28.63], [1.34, 8.53, 28.27], [0.27, 7.11, 27.19], [4.14, 8.53, 26.25], [1.74, 7.06, 25.78], [2.73, 8.57, 24.83], [3.69, 7.14, 23.99], [1.36, 8.38, 23.35], [0.57, 7.2, 21.67], [4.07, 8.61, 21.64]], "relaxed_positions_A": [[0.01, 14.07, 7.05], [2.53, 6.5, 7.73], [0.01, 4.25, 7.92], [1.27, 1.75, 8.75], [3.78, 1.75, 8.75], [2.52, 4.45, 9.34], [0.0, 6.2, 9.46], [0.0, 3.55, 10.43], [2.52, 14.22, 10.4], [2.52, 2.7, 11.28], [5.03, 0.86, 11.3], [1.26, 5.33, 12.14], [3.78, 5.33, 12.15], [2.52, 0.89, 13.05], [0.0, 2.67, 13.05], [0.0, 0.0, 13.94], [2.52, 3.56, 13.94], [2.52, 6.23, 14.83], [0.0, 4.45, 14.83], [1.25, 1.81, 15.71], [3.78, 1.81, 15.7], [2.52, 4.44, 16.66], [0.02, 6.26, 16.65], [-0.02, 3.59, 17.5], [2.5, 0.05, 17.41], [2.47, 2.59, 18.48], [-0.03, 0.89, 18.32], [1.32, 5.37, 19.32], [3.82, 5.39, 19.4], [2.78, 0.48, 20.21], [-0.03, 2.73, 19.99], [2.39, 3.33, 21.0], [0.01, 6.94, 7.05], [2.53, 13.63, 7.73], [0.01, 11.38, 7.92], [1.27, 8.88, 8.75], [3.78, 8.88, 8.75], [2.52, 11.57, 9.34], [0.0, 13.32, 9.46], [0.0, 10.67, 10.43], [2.52, 7.1, 10.4], [2.52, 9.83, 11.28], [5.03, 7.99, 11.3], [1.26, 12.46, 12.14], [3.78, 12.46, 12.15], [2.52, 8.01, 13.05], [0.0, 9.79, 13.05], [0.0, 7.12, 13.94], [2.52, 10.69, 13.94], [2.52, 13.36, 14.83], [0.0, 11.58, 14.83], [1.27, 8.89, 15.74], [3.79, 8.89, 15.74], [2.51, 11.52, 16.59], [5.04, 13.36, 16.54], [5.02, 10.64, 17.5], [2.57, 7.14, 17.52], [2.49, 9.8, 18.54], [0.11, 8.01, 18.52], [1.23, 12.53, 19.09], [3.77, 12.53, 19.05], [2.77, 7.84, 20.2], [5.0, 10.05, 20.24], [2.28, 11.14, 20.92], [0.37, 11.49, 33.12], [0.02, 10.07, 31.85], [3.82, 11.49, 31.07], [1.44, 10.06, 30.58], [2.54, 11.48, 29.48], [3.69, 10.06, 28.49], [1.12, 11.49, 28.13], [0.04, 10.07, 27.04], [3.8, 11.51, 26.13], [1.05, 10.33, 25.15], [2.6, 11.75, 24.62], [3.37, 9.99, 24.02], [1.36, 11.45, 22.88], [0.08, 9.91, 23.11], [4.08, 11.1, 21.87], [0.37, 14.34, 33.12], [0.02, 12.92, 31.85], [3.82, 14.34, 31.07], [1.44, 12.91, 30.58], [2.54, 14.33, 29.48], [3.69, 12.91, 28.49], [1.12, 14.34, 28.13], [0.04, 12.92, 27.04], [3.95, 14.33, 26.08], [1.44, 13.02, 25.59], [2.61, 14.44, 24.5], [3.82, 12.87, 23.62], [1.3, 14.0, 22.88], [-0.02, 12.85, 21.71], [4.08, 0.34, 21.72], [0.37, 2.94, 33.12], [0.02, 1.52, 31.85], [3.82, 2.94, 31.07], [1.44, 1.51, 30.58], [2.54, 2.94, 29.48], [3.69, 1.51, 28.49], [1.12, 2.94, 28.13], [0.04, 1.52, 27.04], [3.96, 2.95, 26.12], [1.5, 1.52, 25.73], [2.63, 2.76, 24.58], [4.12, 1.55, 23.93], [1.39, 3.29, 23.03], [0.55, 1.52, 22.54], [4.13, 2.86, 21.86], [0.37, 5.79, 33.12], [0.02, 4.37, 31.85], [3.82, 5.79, 31.07], [1.44, 4.36, 30.58], [2.54, 5.79, 29.48], [3.69, 4.36, 28.49], [1.12, 5.79, 28.13], [0.04, 4.37, 27.04], [3.99, 5.77, 26.06], [1.53, 4.29, 25.57], [2.6, 5.75, 24.47], [3.72, 4.38, 23.77], [1.23, 5.92, 23.0], [0.11, 4.61, 21.98], [3.85, 6.11, 21.53], [0.37, 8.64, 33.12], [0.02, 7.22, 31.85], [3.82, 8.64, 31.07], [1.44, 7.21, 30.58], [2.54, 8.64, 29.48], [3.69, 7.21, 28.49], [1.12, 8.64, 28.13], [0.04, 7.22, 27.04], [3.71, 8.68, 26.28], [1.52, 6.89, 25.73], [2.22, 8.61, 25.07], [3.4, 7.35, 24.03], [1.1, 8.35, 23.33], [0.5, 7.32, 21.53], [4.04, 8.72, 21.71]], "largest_force_eV_per_A": 0.058}, "notes_on_the_results": {"warnings": ["Alone, the slab of TaO₂ has rearranged, moving an atom of O by 1.2 Å. Its bare levels are that slab's, and the work is measured against it.", "The joined cell is the search's own, and wasn't started again from the lower bare film, so it may not be the lowest. A lower one would have a higher work, and could have another line-up and dipole.", "The comparison with measurements had each search's own bare slabs and joined cell, so it doesn't test a work that is found this way."]}, "run_times": ["structure search with the learned potential PET-MAD and D3 (139 atoms): 389 s on 16 vCPUs (AMD EPYC).", "r²SCAN+rVV10 relaxation of a slab in our DFT code, 6 runs (64 to 139 atoms): 100 to 1,811 s each on 16 vCPUs (AMD EPYC).", "r²SCAN+rVV10 single point of a slab in our DFT code, 5 runs (64 to 139 atoms): 48 to 221 s each on 16 vCPUs (AMD EPYC).", "r²SCAN+rVV10 relaxation of the film that starts from the table's slab in our DFT code (75 atoms): 369 s on 16 vCPUs (Intel Xeon).", "r²SCAN+rVV10 single point of the film that starts from the table's slab in our DFT code (75 atoms): 49 s on 16 vCPUs (Intel Xeon)."]}